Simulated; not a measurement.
{"formula": "La4GaSn3", "space_group": "Pmm2", "property": "relaxed structure and formation energy", "method": {"name": "r²SCAN", "program": "dft", "known_error": "On alloys and other crystals with few anions or none in our tests, it missed measured formation enthalpies by 0.05 eV per atom and volumes by 1.5% on average. Its competing phases and elements may have used any of our builds. Put on one zero, their energies agreed within 0.13 meV per atom in nine of ten, but about one magnetic run in fifty ended in another state."}, "notes": ["A learned potential took the relaxation's first steps, and DFT finished it. No distortion of lower symmetry was looked for, except any that an order of spins or orbitals brings, so the crystal may be unstable against one.", "The values with spin–orbit coupling rest on a further run, with no atom moved and the spins started along c. All the others leave it out.", "The hull is built from a list of measured and predicted phases of these elements, in the same method. Most of those were relaxed by a learned potential and then loosely by DFT, which in a few left the potential's cell as it was.", "The states at the Fermi level are averaged over about 0.1 eV.", "A label such as La1 counts that element's sites, in the structure's order.", "The formation energy is relative to double hcp La, α-Ga and grey Sn.", "Our list of phases has no other structure of this formula, so none was compared.", "r²SCAN puts grey tin, the reference for Sn, about 0.1 eV per atom too far below white tin, the metal (against the real difference in Mehl et al., arXiv:2010.07168). So a metal's formation energy can be about 0.1 eV too high for each Sn atom, as our fit to measured intermetallics also finds, with a wide scatter. That changes its energy above the hull only where elemental Sn is a competing phase.", "r²SCAN can give a metal moments that are too large, or that the real one lacks, and can choose the wrong order."], "values": {"formation_energy_eV_per_atom": -0.872, "energy_above_hull_meV_per_atom": 33, "cohesive_energy_eV_per_atom": 4.42, "band_gap_eV": 0.0, "states_at_fermi_level_per_eV_per_atom": 0.5, "unenhanced_sommerfeld_coefficient_mJ_per_K2_per_mol_of_atoms": 1.19, "density_g_per_cm3": 6.5, "volume_Å3_per_atom": 31.33, "magnetic_order": "antiferromagnetic", "kind_of_order_is_decided_in_this_method": true, "net_moment_μB_per_formula_unit": 0.0, "formation_energy_with_spin_orbit_eV_per_atom": -0.876, "band_gap_with_spin_orbit_eV": 0.0, "states_at_fermi_level_with_spin_orbit_per_eV_per_atom": 0.51, "dimensions_of_bonding": 3, "is_polar": true, "nearest_neighbours_Å": {"Ga–Sn": 2.84, "Sn–Sn": 2.99, "La–Ga": 3.28, "La–Sn": 3.32}, "neighbours": {"La1": "1 Ga at 3.28 Å, 6 Sn (4 at 3.33 and 2 at 3.64 Å) and 6 La (2 at 4.08 and 4 at 4.15 Å)", "La2": "5 Sn (4 at 3.33 and 1 at 3.35 Å), 2 Ga at 3.48 Å and 6 La (2 at 3.91 and 4 at 4.21 Å)", "La3": "7 Sn (4 at 3.32, 1 at 3.43 and 2 at 3.59 Å) and 6 La (2 at 4.08 and 4 at 4.21 Å)", "La4": "4 Ga at 3.32 Å, 3 Sn (1 at 3.34 and 2 at 3.43 Å) and 6 La (2 at 3.91 and 4 at 4.15 Å)", "Ga": "2 Sn at 2.84 Å (102° apart) and 7 La (1 at 3.28, 4 at 3.32 and 2 at 3.48 Å)", "Sn1 and Sn3": "2 Sn at 2.99 Å (95° apart) and 7 La at 3.32 to 3.64 Å", "Sn2": "2 Ga at 2.84 Å (102° apart) and 7 La (4 at 3.33 and 3 at 3.43 Å)"}, "lowest_mixture_of_other_formulas": [{"formula": "La5Sn4", "space_group": "Pnma", "share_of_atoms": 0.562, "formation_energy_eV_per_atom": -0.928, "structure_is_from": "the Materials Project"}, {"formula": "LaSn", "space_group": "Cmcm", "share_of_atoms": 0.25, "formation_energy_eV_per_atom": -0.919, "structure_is_from": "the Materials Project"}, {"formula": "LaGa2", "space_group": "P6/mmm", "share_of_atoms": 0.188, "formation_energy_eV_per_atom": -0.819, "structure_is_from": "the Materials Project"}], "energy_above_that_mixture_meV_per_atom": 33}, "structure": {"cell": {"a": 4.417, "b": 4.758, "c": 11.93}, "sites": [["La", "1a", 0, 0, 0], ["La", "1b", 0, 0.5, 0.488], ["La", "1c", 0.5, 0, 0.7121], ["La", "1d", 0.5, 0.5, 0.2173], ["Ga", "1a", 0, 0, 0.2751], ["Sn", "1b", 0, 0.5, 0.7688], ["Sn", "1c", 0.5, 0, 0.4249], ["Sn", "1d", 0.5, 0.5, 0.9377]], "relaxed_in": "r²SCAN", "before_relaxation": {"source": "a calculated one from the Alexandria database", "space_group": "Pmm2", "cell": {"a": 4.408, "b": 4.783, "c": 11.9}, "sites": [["La", "1a", 0, 0, 0], ["La", "1b", 0, 0.5, 0.4892], ["La", "1c", 0.5, 0, 0.7176], ["La", "1d", 0.5, 0.5, 0.2199], ["Ga", "1a", 0, 0, 0.275], ["Sn", "1b", 0, 0.5, 0.7686], ["Sn", "1c", 0.5, 0, 0.4302], ["Sn", "1d", 0.5, 0.5, 0.9413]]}}, "notes_on_the_results": {"notes": ["The relaxed crystal is itself among the listed phases, one built by analogy with a form of La₄GaSi₃."]}, "run_times": {"relaxation_and_ground_state": ["The learned potential PET-MAD, first guess at the structure, which DFT may not use (8 atoms): 12 s on 4 vCPUs (AMD EPYC).", "r²SCAN single point, 8 runs (8 atoms): from 18 s (192 k-points, light settings) to 59 s (196 k-points, spin-polarised, light settings) on 4 vCPUs (AMD EPYC), summing to 5.7 min.", "r²SCAN single point, 14 runs (spin-polarised): from 23 s (16 atoms, 98 k-points, light settings) to 80 s (16 atoms, 96 k-points, light settings) on 16 vCPUs (AMD EPYC), summing to 11 min.", "r²SCAN relaxation (8 atoms, 168 k-points, spin-polarised, 6 steps): 39 s on 16 vCPUs (AMD EPYC).", "r²SCAN single point with band energies (16 atoms, 216 k-points, bands at 111 k-points, spin-polarised): 3.1 min on 16 vCPUs (Intel Xeon).", "r²SCAN single point with density of states (16 atoms, 50 k-points, 400-point k-mesh for the density of states, spin-polarised): 61 s on 16 vCPUs (AMD EPYC).", "r²SCAN+SOC single point with density of states (16 atoms, 50 k-points, 400-point k-mesh for the density of states): 2.6 min on 16 vCPUs (AMD EPYC).", "Together these used 5.4 vCPU-hours."]}}